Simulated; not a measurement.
{"material": "Pm-3m HfIr₃(110) on I4₁/amd Zr₉S₂(110)", "family": "joints between two conductors", "design": {"substrate": "Zr9S2", "film": "HfIr3", "fit": 1}, "method": "One abrupt interface between two stoichiometric slabs in vacuum, at 0 K, with the film strained to the substrate. Indices are on the axes of each space group's standard setting. Each crystal was relaxed beforehand in r²SCAN+rVV10 in VASP. The learned potential PET-MAD ranked its faces and endings, and with D3 chose the arrangement, and but for magnetic metals and some other magnets set the film's thinning and inner displacements and each slab's far face, which DFT holds as they are. r²SCAN+rVV10 in our DFT code (PAW, 480 eV, dipole correction) relaxed up to 6 Å on each side of the interface, and the same atoms of each slab alone, for up to three pairs of endings. The values are those of the pair with the highest work of separation less the cost of its two cuts, which is the potential's less what the bare slabs gain in DFT.", "check_against_measurements": {"summary": "The works were compared with published values for 30 pairs. The 6 pairs of solid elements, whose values rest on estimated surface energies, were 0.27 J/m² off (root mean square), but the 24 of a metal on a carbide, nitride or boride, mostly measured as liquid drops and then raised by 28% (the median by which the solid metals' calculated surface energies exceed their liquids' measured surface tensions), were 1.3 J/m² too high on average, and their differences hardly beat predicting none (1.15 against 1.26 J/m²). The work functions of 41 faces, nearly all of elements, were 0.31 eV off, and 0.11 eV too low on average. Works between other compounds, and the distance, are unchecked. About a fifth of the library was added after this comparison: most of its magnets, ordered alloys and semimetals, every crystal of over 24 atoms, and those with Pr, Nd or a noble gas.", "properties": {"work of separation": {"bar": "missed, with an error in a change of 1.18 J/m², against a bar of 0.45 and 1.44 for predicting no change", "least_change_taken_as_resolved": "1.45 J/m²"}, "contact potential": {"bar": "missed, with an error in a change of 0.41 eV, against a bar of 0.30 and 0.82 for predicting no change", "least_change_taken_as_resolved": "0.45 eV"}}}, "warnings": ["Only those faces of Zr₉S₂ that have small cells were tried, so it may have one of lower energy.", "Nothing tests how far the two crystals would react in time, or whether this interface could be grown. Other faces, endings or oxygen contents can give very different values."], "caution": "Some of these results are doubtful; see the notes after them.", "substrate": {"formula": "Zr9S2", "space_group": "I4_1/amd", "lattice_lengths_A": [9.785, 9.785, 19.189], "face": "(110)", "cells_in_the_ending": 1, "outer_planes_before_relaxing": "Zr₄, Zr₂ at 0.5 Å, Zr₂ at 0.9 Å, Zr₄ at 1.3 Å", "on_the_relaxed_bare_face": "each element's outermost atom lies at a depth of 0.0 Å for Zr and 2.1 Å for S", "bare_work_function_eV": 3.54}, "film": {"formula": "HfIr3", "space_group": "Pm-3m", "lattice_lengths_A": [3.926, 3.926, 3.926], "face": "(110)", "cells_in_the_ending": 1, "outer_planes_before_relaxing": "Ir₂, HfIr at 1.4 Å, Ir₂ at 2.8 Å", "on_the_relaxed_bare_face": "each element's outermost atom lies at a depth of 0.0 Å for Ir and 1.2 Å for Hf", "note": "The lattice lengths are the unstrained crystal's, and the bare levels the strained film's.", "bare_work_function_eV": 4.72}, "fit": "6 cells of HfIr₃(110) on 1 of Zr₉S₂(110), with [001] along [1-11], in 132.8 Å² and 208 atoms; the film is strained by +1.8% and −0.2% in the plane and −0.1% along its normal", "values": {"work_of_separation_J_per_m2": 6.02, "shortest_distance_across_A": 2.52, "contact_potential_eV": 1.18}, "standard_errors": {}, "definitions": {"work_of_separation_J_per_m2": "The energy to part the interface into two relaxed slabs, with the film still strained.", "shortest_distance_across_A": "The shortest distance between an atom of the substrate and one of the film.", "contact_potential_eV": "The film's work function less the substrate's, on the bare faces that join."}, "search": ["the learned potential PET-MAD, with D3's dispersion, relaxed 96 placings of 6 pairs of endings, and has a work of separation of 6.21 J/m² for this one", "Zr₉S₂ ends, before relaxing and in one cell of its face, in Zr₄, Zr₂ at 0.5 Å, Zr₂ at 0.9 Å, Zr₄ at 1.3 Å", "HfIr₃ ends, before relaxing and in one cell of its face, in Ir₂, HfIr at 1.4 Å, Ir₂ at 2.8 Å"], "other_endings": ["in the same DFT with Zr₉S₂ ending in Zr₂, Zr₄ at 0.8 Å, Zr₂S at 1.5 Å, Zr₂S₂ at 1.9 Å, which ranks 0.38 J/m² behind: contact potential +1.18 eV and work of separation 5.60 J/m², with a bare work function of 3.54 eV for Zr₉S₂ and Ir–S nearest across (its joined cell's furthest atom, of Zr, moved 2.56 Å; less sure, for a rearranged joined cell)", "in the same DFT with Zr₉S₂ ending in Zr₂S, Zr₂S₂ at 0.5 Å, Zr₂S at 0.9 Å, Zr₄ at 1.6 Å, which ranks 1.14 J/m² behind: contact potential +1.52 eV and work of separation 4.89 J/m², with a bare work function of 3.20 eV for Zr₉S₂ and Ir–S nearest across (its joined cell's furthest atom, of S, moved 1.89 Å; less sure, for a rearranged joined cell and the start of a reaction or of mixing)"], "bonding": "shortest distance across 2.52 Å (Ir–Zr, the film's atom first); contacts within 1.17 times their covalent radii and 0.7 Å of both atoms' shortest: Ir–Zr 39.2 per nm² at 2.52–3.23 Å, Hf–Zr 2.3 per nm² at 2.97–3.06 Å", "structure": {"cell_A": [[11.829, 0.0, 0.0], [-3.735, 11.224, 0.0], [0.0, 0.0, 40.32]], "symbols": "Zr Zr S Zr Zr S S S Zr Zr Zr Zr Zr Zr Zr Zr Zr Zr Zr Zr Zr Zr Zr Zr S Zr Zr S S S Zr Zr Zr Zr Zr Zr Zr Zr Zr Zr Zr Zr Zr Zr Zr Zr S Zr Zr S S S Zr Zr Zr Zr Zr Zr Zr Zr Zr Zr Zr Zr Zr Zr Zr Zr S Zr Zr S S S Zr Zr Zr Zr Zr Zr Zr Zr Zr Zr Zr Zr Zr Zr Hf Ir Ir Ir Hf Ir Ir Ir Hf Ir Ir Ir Hf Ir Ir Ir Hf Ir Ir Ir Hf Ir Ir Ir Hf Ir Ir Ir Hf Ir Ir Ir Hf Ir Ir Ir Hf Ir Ir Ir Hf Ir Ir Ir Hf Ir Ir Ir Hf Ir Ir Ir Hf Ir Ir Ir Hf Ir Ir Ir Hf Ir Ir Ir Hf Ir Ir Ir Hf Ir Ir Ir Hf Ir Ir Ir Hf Ir Ir Ir Hf Ir Ir Ir Hf Ir Ir Ir Hf Ir Ir Ir Hf Ir Ir Ir Hf Ir Ir Ir Hf Ir Ir Ir Hf Ir Ir Ir Hf Ir Ir Ir Hf Ir Ir Ir Hf Ir Ir Ir", "substrate_atoms": 88, "positions_from_the_learned_potential_A": [[0.34, 4.35, 6.93], [7.76, 6.86, 6.93], [5.92, 0.0, 6.98], [2.13, 6.82, 7.34], [5.95, 4.4, 7.33], [1.93, 2.4, 7.14], [6.16, 8.81, 7.14], [9.96, 5.61, 7.53], [3.73, 9.38, 7.73], [4.36, 1.85, 7.73], [-2.02, 11.13, 8.33], [10.1, 0.1, 8.34], [9.57, 3.21, 8.53], [-1.48, 8.01, 8.54], [5.17, 6.75, 8.73], [2.93, 4.47, 8.73], [0.93, 10.14, 9.06], [7.17, 1.09, 9.05], [0.51, 2.46, 9.51], [7.58, 8.77, 9.5], [8.17, 5.63, 9.61], [-0.06, 5.6, 9.61], [2.4, 7.42, 10.14], [5.7, 3.8, 10.14], [8.09, 11.22, 10.35], [4.27, 9.8, 10.59], [3.83, 1.43, 10.58], [8.11, 3.07, 10.67], [-0.01, 8.16, 10.67], [4.05, 5.61, 10.97], [9.62, 1.04, 11.14], [-1.53, 10.18, 11.14], [9.39, 7.27, 11.69], [-1.29, 3.96, 11.69], [1.86, 4.38, 11.85], [6.23, 6.84, 11.85], [6.53, 1.43, 12.17], [1.57, 9.79, 12.17], [7.48, 9.79, 12.59], [0.61, 1.43, 12.59], [0.32, 6.84, 12.92], [7.77, 4.39, 12.92], [4.6, 3.96, 13.09], [3.49, 7.26, 13.09], [4.41, 10.22, 13.61], [3.68, 1.0, 13.61], [-1.87, 5.61, 13.8], [9.74, 1.51, 14.11], [-1.64, 9.72, 14.11], [5.89, 8.17, 14.11], [2.2, 3.05, 14.11], [2.18, 11.22, 14.41], [-0.21, 3.83, 14.65], [8.35, 7.43, 14.64], [5.82, 5.63, 15.14], [2.34, 5.63, 15.11], [1.68, 8.72, 15.24], [6.4, 2.5, 15.23], [1.18, 1.03, 15.51], [6.85, 10.18, 15.57], [8.62, 4.72, 16.02], [-0.64, 6.44, 16.21], [4.44, 8.14, 16.38], [3.59, 3.17, 16.36], [0.39, 11.19, 16.46], [7.64, 0.05, 16.51], [10.28, 2.04, 16.9], [-2.2, 9.23, 16.99], [4.25, 5.63, 17.25], [0.68, 4.14, 18.28], [7.85, 6.94, 19.55], [0.27, 8.61, 17.48], [7.79, 2.61, 17.44], [11.77, 0.05, 17.57], [2.0, 6.69, 17.89], [6.31, 4.48, 18.42], [5.25, 1.53, 18.49], [2.68, 9.74, 18.63], [5.79, 9.97, 18.63], [2.12, 1.32, 18.43], [-0.32, 6.96, 19.67], [9.49, 4.25, 18.91], [3.62, 3.99, 19.47], [4.23, 7.22, 19.68], [7.93, 1.34, 19.75], [-0.14, 10.2, 19.56], [8.43, 9.87, 19.64], [-0.46, 1.65, 19.79], [7.79, 4.26, 33.39], [7.84, 7.06, 33.37], [5.8, 2.85, 32.17], [5.84, 5.66, 32.18], [7.84, 7.06, 30.71], [7.79, 4.26, 30.76], [5.85, 5.65, 29.36], [5.79, 2.86, 29.36], [7.79, 4.26, 27.96], [7.84, 7.06, 27.96], [5.79, 2.86, 26.58], [5.84, 5.66, 26.58], [7.83, 7.06, 25.19], [7.78, 4.26, 25.17], [5.83, 5.67, 23.8], [5.8, 2.85, 23.78], [7.73, 4.26, 22.43], [7.83, 7.05, 22.4], [5.78, 2.85, 20.88], [5.9, 5.66, 20.93], [3.95, 9.87, 33.39], [7.74, 1.45, 33.37], [1.96, 8.46, 32.17], [5.74, 0.05, 32.18], [7.74, 1.45, 30.71], [3.95, 9.87, 30.76], [5.74, 0.04, 29.36], [1.95, 8.47, 29.36], [3.95, 9.87, 27.96], [7.74, 1.45, 27.96], [1.95, 8.47, 26.58], [5.74, 0.05, 26.58], [7.73, 1.46, 25.22], [3.95, 9.87, 25.14], [5.76, 0.05, 23.78], [1.98, 8.46, 23.76], [3.91, 9.84, 22.29], [7.72, 1.42, 22.44], [1.89, 8.4, 20.87], [5.71, 0.08, 20.91], [3.85, 4.26, 33.39], [3.9, 7.06, 33.37], [1.85, 2.85, 32.17], [1.9, 5.66, 32.18], [3.9, 7.06, 30.71], [3.85, 4.26, 30.76], [1.9, 5.65, 29.36], [1.85, 2.86, 29.36], [3.85, 4.26, 27.96], [3.9, 7.06, 27.96], [1.85, 2.86, 26.58], [1.9, 5.66, 26.58], [3.89, 7.07, 25.2], [3.85, 4.26, 25.18], [1.9, 5.66, 23.75], [1.84, 2.86, 23.78], [3.84, 4.26, 22.51], [3.91, 7.06, 22.36], [1.81, 2.83, 20.89], [1.94, 5.71, 20.77], [0.01, 9.87, 33.39], [3.8, 1.45, 33.37], [-1.98, 8.46, 32.17], [1.8, 0.05, 32.18], [3.79, 1.45, 30.71], [0.01, 9.87, 30.76], [1.8, 0.04, 29.36], [-1.99, 8.47, 29.36], [0.01, 9.87, 27.96], [3.8, 1.45, 27.96], [-1.99, 8.47, 26.58], [1.8, 0.05, 26.58], [3.8, 1.46, 25.15], [0.02, 9.87, 25.2], [1.81, 0.07, 23.83], [-1.96, 8.44, 23.84], [0.03, 9.88, 22.55], [3.84, 1.49, 22.26], [-1.99, 8.41, 21.13], [1.79, 0.17, 21.1], [-0.09, 4.26, 33.39], [-0.04, 7.06, 33.37], [9.74, 2.85, 32.17], [9.78, 5.66, 32.18], [-0.04, 7.06, 30.71], [-0.09, 4.26, 30.76], [9.79, 5.65, 29.36], [9.74, 2.86, 29.36], [-0.1, 4.26, 27.96], [-0.04, 7.06, 27.96], [9.74, 2.86, 26.58], [9.79, 5.66, 26.58], [-0.03, 7.05, 25.2], [-0.08, 4.25, 25.15], [9.79, 5.63, 23.82], [9.74, 2.88, 23.86], [-0.04, 4.28, 22.33], [-0.0, 7.05, 22.4], [9.65, 2.86, 21.17], [9.74, 5.69, 21.07], [7.9, 9.87, 33.39], [-0.15, 1.45, 33.37], [5.9, 8.46, 32.17], [9.68, 0.05, 32.18], [-0.15, 1.45, 30.71], [7.9, 9.87, 30.76], [9.69, 0.04, 29.36], [5.9, 8.47, 29.36], [7.89, 9.87, 27.96], [-0.15, 1.45, 27.96], [5.9, 8.47, 26.58], [9.68, 0.05, 26.58], [-0.16, 1.46, 25.23], [7.9, 9.87, 25.23], [9.65, 0.04, 23.83], [5.87, 8.47, 23.79], [7.91, 9.88, 22.62], [-0.17, 1.47, 22.49], [6.06, 8.49, 20.97], [9.76, 0.0, 21.09]], "relaxed_positions_A": [[0.34, 4.35, 6.93], [7.76, 6.86, 6.93], [5.92, 0.0, 6.98], [2.13, 6.82, 7.34], [5.95, 4.4, 7.33], [1.93, 2.4, 7.14], [6.16, 8.81, 7.14], [9.96, 5.61, 7.53], [3.73, 9.38, 7.73], [4.36, 1.85, 7.73], [-2.02, 11.13, 8.33], [10.1, 0.1, 8.34], [9.57, 3.21, 8.53], [-1.48, 8.01, 8.54], [5.17, 6.75, 8.73], [2.93, 4.47, 8.73], [0.93, 10.14, 9.06], [7.17, 1.09, 9.05], [0.51, 2.46, 9.51], [7.58, 8.77, 9.5], [8.17, 5.63, 9.61], [-0.06, 5.6, 9.61], [2.4, 7.42, 10.14], [5.7, 3.8, 10.14], [8.09, 11.22, 10.35], [4.27, 9.8, 10.59], [3.83, 1.43, 10.58], [8.11, 3.07, 10.67], [-0.01, 8.16, 10.67], [4.05, 5.61, 10.97], [9.62, 1.04, 11.14], [-1.53, 10.18, 11.14], [9.39, 7.27, 11.69], [-1.29, 3.96, 11.69], [1.86, 4.38, 11.85], [6.23, 6.84, 11.85], [6.53, 1.43, 12.17], [1.57, 9.79, 12.17], [7.48, 9.79, 12.59], [0.61, 1.43, 12.59], [0.32, 6.84, 12.92], [7.77, 4.39, 12.92], [4.6, 3.96, 13.09], [3.49, 7.26, 13.09], [4.41, 10.22, 13.61], [3.68, 1.0, 13.61], [-1.87, 5.61, 13.8], [9.74, 1.51, 14.11], [-1.64, 9.72, 14.11], [5.89, 8.17, 14.11], [2.2, 3.05, 14.11], [2.18, 11.22, 14.41], [-0.22, 3.81, 14.68], [8.33, 7.43, 14.64], [5.82, 5.62, 15.11], [2.32, 5.64, 15.12], [1.7, 8.73, 15.25], [6.42, 2.51, 15.24], [1.16, 1.02, 15.51], [6.85, 10.2, 15.55], [8.64, 4.78, 16.1], [-0.58, 6.42, 16.2], [4.43, 8.16, 16.34], [3.59, 3.16, 16.35], [0.37, 11.17, 16.46], [7.64, 0.05, 16.51], [10.26, 2.03, 16.95], [-2.21, 9.21, 17.02], [4.24, 5.65, 17.19], [0.67, 4.13, 18.29], [7.85, 6.95, 19.58], [0.27, 8.57, 17.5], [7.76, 2.62, 17.47], [11.77, 0.03, 17.59], [2.04, 6.68, 17.95], [6.27, 4.49, 18.42], [5.24, 1.54, 18.56], [2.63, 9.74, 18.68], [5.79, 9.98, 18.66], [2.12, 1.33, 18.45], [-0.29, 6.92, 19.71], [9.45, 4.24, 19.0], [3.61, 4.01, 19.48], [4.18, 7.22, 19.75], [7.91, 1.32, 19.74], [-0.16, 10.16, 19.59], [8.45, 9.89, 19.7], [-0.45, 1.63, 19.81], [7.8, 4.25, 33.41], [7.85, 7.05, 33.39], [5.8, 2.84, 32.19], [5.85, 5.65, 32.19], [7.85, 7.05, 30.73], [7.8, 4.25, 30.78], [5.85, 5.64, 29.38], [5.8, 2.85, 29.38], [7.79, 4.25, 27.98], [7.85, 7.05, 27.98], [5.8, 2.85, 26.6], [5.85, 5.65, 26.6], [7.84, 7.05, 25.21], [7.79, 4.25, 25.2], [5.84, 5.66, 23.82], [5.79, 2.85, 23.81], [7.72, 4.25, 22.45], [7.82, 7.04, 22.42], [5.78, 2.88, 20.89], [5.89, 5.65, 20.93], [3.96, 9.86, 33.41], [7.74, 1.44, 33.39], [1.96, 8.45, 32.19], [5.74, 0.04, 32.19], [7.74, 1.44, 30.73], [3.96, 9.86, 30.78], [5.75, 0.03, 29.38], [1.96, 8.46, 29.38], [3.96, 9.86, 27.98], [7.74, 1.44, 27.98], [1.96, 8.46, 26.6], [5.74, 0.04, 26.6], [7.74, 1.45, 25.23], [3.95, 9.86, 25.18], [5.76, 0.04, 23.82], [1.98, 8.45, 23.79], [3.91, 9.84, 22.33], [7.71, 1.43, 22.44], [1.89, 8.39, 20.91], [5.71, 0.08, 20.93], [3.85, 4.25, 33.41], [3.9, 7.05, 33.39], [1.86, 2.84, 32.19], [1.9, 5.65, 32.19], [3.9, 7.05, 30.73], [3.85, 4.25, 30.78], [1.91, 5.64, 29.38], [1.85, 2.85, 29.38], [3.85, 4.25, 27.98], [3.9, 7.05, 27.98], [1.85, 2.85, 26.6], [1.91, 5.65, 26.6], [3.9, 7.06, 25.21], [3.85, 4.26, 25.2], [1.91, 5.64, 23.77], [1.86, 2.85, 23.79], [3.86, 4.25, 22.52], [3.92, 7.05, 22.4], [1.84, 2.81, 20.88], [1.95, 5.69, 20.8], [0.01, 9.86, 33.41], [3.8, 1.44, 33.39], [-1.98, 8.45, 32.19], [1.8, 0.04, 32.19], [3.8, 1.44, 30.73], [0.01, 9.86, 30.78], [1.8, 0.03, 29.38], [-1.99, 8.46, 29.38], [0.01, 9.86, 27.98], [3.8, 1.44, 27.98], [-1.98, 8.46, 26.6], [1.8, 0.04, 26.6], [3.81, 1.45, 25.17], [0.02, 9.85, 25.22], [1.81, 0.04, 23.84], [-1.96, 8.45, 23.85], [0.06, 9.87, 22.57], [3.85, 1.47, 22.33], [-1.96, 8.39, 21.15], [1.82, 0.18, 21.12], [-0.09, 4.25, 33.41], [-0.04, 7.05, 33.39], [9.74, 2.84, 32.19], [9.79, 5.65, 32.19], [-0.04, 7.05, 30.73], [-0.09, 4.25, 30.78], [9.79, 5.64, 29.38], [9.74, 2.85, 29.38], [-0.09, 4.25, 27.98], [-0.04, 7.05, 27.98], [9.74, 2.85, 26.6], [9.79, 5.65, 26.6], [-0.03, 7.04, 25.22], [-0.08, 4.25, 25.18], [9.79, 5.62, 23.85], [9.74, 2.88, 23.88], [-0.02, 4.25, 22.37], [-0.0, 7.02, 22.44], [9.65, 2.85, 21.19], [9.75, 5.68, 21.12], [7.9, 9.86, 33.41], [-0.14, 1.44, 33.39], [5.91, 8.45, 32.19], [9.68, 0.04, 32.19], [-0.14, 1.44, 30.73], [7.9, 9.86, 30.78], [9.69, 0.03, 29.38], [5.9, 8.46, 29.38], [7.9, 9.86, 27.98], [-0.14, 1.44, 27.98], [5.9, 8.46, 26.6], [9.69, 0.04, 26.6], [-0.15, 1.45, 25.23], [7.9, 9.86, 25.24], [9.65, 0.03, 23.85], [5.88, 8.46, 23.81], [7.9, 9.86, 22.62], [-0.17, 1.45, 22.49], [6.06, 8.49, 20.97], [9.74, 0.01, 21.1]], "largest_force_eV_per_A": 0.028}, "notes_on_the_results": {"warnings": ["The joined cell has rearranged, moving an atom of Zr in Zr₉S₂ by 2.0 Å, and another search could end elsewhere."]}, "run_times": ["structure search with the learned potential PET-MAD and D3 (208 atoms): 938 s on 16 vCPUs (AMD EPYC).", "r²SCAN+rVV10 relaxation of a slab in our DFT code, 7 runs (88 to 208 atoms): 221 to 2,929 s each on 16 vCPUs (AMD EPYC, Intel Xeon).", "r²SCAN+rVV10 single point of a slab in our DFT code, 7 runs (88 to 208 atoms): 53 to 445 s each on 16 vCPUs (AMD EPYC, Intel Xeon)."]}